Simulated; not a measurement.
{"formula": "MgMo2O7", "space_group": "P2_1", "property": "piezoelectric response", "method": {"name": "r²SCAN, from the Berry phases and stresses of strained cells, the Born charges and the vibrations at Γ, at 0 K", "program": "dft", "known_error": "In our tests of r²SCAN on three crystals like wurtzite, d₃₃ was 2 to 20% from the measured one, and a soft crystal's coefficients, or those whose electrons' and atoms' parts largely cancel, can be much further off."}, "notes": ["The remaining notes are on the crystal's structure and ground state.", "In a wide-gap oxide of Ti, V, Nb, Ta, Mo or W, the gap in r²SCAN is typically 0 to 15% below the measured edge of absorption, by our tests."], "caution": "The crystal's structure or ground state is in some doubt; see the notes after the results.", "values": {"largest_longitudinal_e_C_per_m2": null, "largest_longitudinal_d_pC_per_N": null, "largest_shear_d_pC_per_N": null, "size_of_hydrostatic_d_pC_per_N": null, "largest_longitudinal_g_mV_m_per_N": null, "largest_thickness_coupling_k2_percent": null, "largest_shear_thickness_coupling_k2_percent": null, "largest_clamped_film_e31f_C_per_m2": null, "largest_harvesting_figure_GPa": null, "e_C_per_m2": null, "d_pC_per_N": null}, "structure": {"cell": {"a": 6.824, "b": 6.564, "c": 7.281, "beta": 102.82}, "sites": [["Mg", "2a", 0.03, 0, 0.1012], ["Mo", "2a", 0.0915, 0.4927, 0.3444], ["Mo", "2a", 0.4431, 0.4013, 0.7664], ["O", "2a", 0.0199, 0.3087, 0.1625], ["O", "2a", 0.0788, 0.7163, 0.2144], ["O", "2a", 0.0777, 1.0094, 0.5148], ["O", "2a", 0.2562, 0.4794, 0.8806], ["O", "2a", 0.3286, 0.0278, 0.1458], ["O", "2a", 0.342, 0.454, 0.5043], ["O", "2a", 0.4769, 0.1467, 0.7914]], "relaxed_in": "r²SCAN", "starting_structure": "a calculated one from the Alexandria database"}, "ground_state": {"method": "r²SCAN", "program": "dft", "energy_above_hull_meV_per_atom": 100, "magnetic_order": "none"}, "notes_on_the_results": {"notes": ["No reliable coefficients were found. A vibration at Γ is imaginary, at 28i cm⁻¹, so in r²SCAN the crystal would distort, unless zero-point motion or heat holds it. The response to a strain is given only at a minimum. That vibration's kinetic energy is 46% O, 43% Mo and 11% Mg. Moving the atoms along the vibration at 28i cm⁻¹ would lower the space group to P1.", "The remaining notes are on the crystal's structure and ground state.", "The crystal's relaxation moved far from the starting structure.", "Another structure of this formula, a measured one (COD 2106441) in space group P2_1/c, lies 94 meV per atom below the crystal."]}, "run_times": {"this_property": ["r²SCAN DFPT Γ-point phonons, permittivity and Born charges with their ground state (20 atoms, 30 k-points, further k-points of its own for the field's response): 55 s on 16 vCPUs (AMD EPYC)."]}}